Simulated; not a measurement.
{"film": "amorphous In–Ga oxide (In:Ga = 2:1)", "defect": "an oxygen vacancy", "method": "Plane-wave PAW DFT in VASP 6.6.1, with the potentials In_d, Ga_d_GW, Zn, O and H, at 450 eV, in a periodic amorphous cell of about 72 metal atoms, made self-consistent at the one k-point (¼, ¼, ¼). Each run begins with a rough one in PBEsol, which in a charged cell gives a BRMIX warning, as it starts from neutral atoms. Every run is a single point at a structure that r²SCAN relaxed in our DFT code, in a cell that a learned potential had quenched. A defect's structure is a minimum from a search about one site. It needn't be the lowest there, nor its charge the stable one. The cell has one defect for about 100 O, and a uniform background cancels any charge. Its O are matched to the perfect film's by the least movement, which also names any vacant site, and a distance from the defect is from the nearest of that site and its H. r²SCAN and LAK are meta-GGAs, and HSE06 is a screened hybrid. A shift is a core electron's binding energy, as XPS sees it, less its element's mean in the perfect cell. An initial-state shift has no hole, and is that of the depth of r²SCAN's 1s level, for the metals too. A shift with the hole comes from the cost in total energy of taking an electron from one atom's O 1s, In 3d, Ga 2p or Zn 2p shell and out of the cell, while the valence electrons relax, without spin, and the atoms and the other core electrons are held. That cost less the 1s level's depth is set against its mean over eight O, or two atoms of that metal, drawn at random from the perfect cell, and the difference is added to the initial-state shift. A defect's cell is aligned with the perfect one on the levels of the half of the atoms that lie furthest from the defect. The atoms described are any hydroxyl's O, the nearest metal to any H on metal and, where electrons are trapped, the nearby metal or pair of metals whose spheres gain most s electrons in r²SCAN. Beside an H, those must also match the metals that hold the electrons in our DFT code. If that leaves no O or no metal, the most changed one is added, which is that within 4 Å whose 1s level the defect moves most, up or down. In, Ga and Zn count as bonded to O within 2.65, 2.35 and 2.5 Å, and to H within 2.45, 2.2 and 2.25, and H to O within 1.3.", "film's_making": "The film is modelled by 8 cubic, periodic and stoichiometric cells of 180 atoms, with no surface and no hydrogen of their own. A learned potential cooled each from a melt, at 10 K/ps from 1,900 to 700 K, at no pressure. r²SCAN relaxed the cells to zero pressure, though a cube keeps a shear stress of about 1 GPa, and aged them: it put a vacancy (neutral, and +2) or a proton at each O, or a hydride beside each metal atom, relaxed, undid that and relaxed again, and kept any form that was over 0.04 eV lower with no O–O or metal–metal bond. A wider search can still find lower ones. A sputtered or ALD film isn't made so, and its structure may differ.", "known_errors": "An initial-state shift can have the wrong sign beside a defect: in our first 450 or so defects, r²SCAN's hole added 0.4 to 1.0 eV at a hydroxyl, and took 0.3 to 1.0 eV from a metal with trapped electrons, 0.2 ± 0.1 from a hydride's metal and 0.1 ± 0.2 from an O beside a vacancy. Beside a charged defect that was alone, with no free carriers, the shifts would be roughly 0.2 eV higher for each positive charge and lower for each negative one, which can be 100% of them, and that isn't added. The few drawn atoms leave the zero of the shifts with a hole unsure by about 0.04 eV, or 8% of a shift of 0.5 eV. In five defects' cells, a cutoff of 600 eV or four k-points moved r²SCAN's shifts by at most 0.01 eV, or 2% of their mean size. Between gases, such shifts were within about 5% of those of PySCF with all electrons, though each metal had only two or three gases. No larger cell was tried, and no second code has repeated a film.", "lab_check": "Against hydroxyls' measured O 1s shifts in eight crystalline hydroxides and oxyhydroxides, r²SCAN's were 14% (0.16 eV) off on average, mostly too small, which passes our bar of 25%. LAK's and HSE06's were 12% off. In amorphous InGaZnO₄, ZnGa₂O₄ and ZnAl₂O₄, seven separations of O 1s from a metal's line, less the same in that metal's own oxide, were 92% (0.23 eV) off in r²SCAN, which misses that bar, though the sources themselves scatter by 0.1 to 0.3 eV. The shifts of metal–metal bonds in GaSe and InSe had the right sign and were 33% too small, but are too few for a test. No shift at a vacancy or a hydride was checked.", "series": "XPS shifts: oxygen vacancies in amorphous In–Ga oxide (In:Ga = 2:1)", "cell": {"name": "cell 2, site 110", "atoms_with_no_defect": "In48 Ga24 O108", "side_Å": 13.15, "film's_density_g/cm³": 6.44}, "charge": "0", "metals_about_the_vacant_site_in_the_perfect_film": "In2Ga", "atoms_within_4_Å_of_the_defect_or_described_below,_by_their_numbers_in_this_cell,_xyz_in_Å": "the vacant site: 0.00 0.00 0.00; Ga 67: 0.21 1.40 -0.49; In 36: -0.19 -0.71 1.71; In 26: 1.54 -1.22 -1.36; O 126: 0.42 -2.48 -0.18; O 143: 1.87 0.99 -1.45; O 125: -2.61 0.75 -0.66; O 177: 0.11 -0.55 -2.79; O 102: -0.02 2.78 0.79; O 85: -1.78 -2.13 1.33; O 153: -2.13 0.53 2.26; In 43: -1.93 -0.39 -2.48; O 135: 1.76 -1.74 1.99; O 86: 0.34 1.19 2.97; O 138: -0.22 2.50 -2.07; Ga 65: -1.16 2.16 2.23; O 131: -2.39 -2.00 -1.30; In 17: -3.24 -0.85 0.56; O 171: 3.17 0.89 1.36; Ga 59: -1.29 -3.36 -0.15; O 114: 3.39 -1.17 -0.36; In 39: 1.11 1.10 -3.56; Ga 56: 1.47 -3.43 1.18; In 7: 3.81 0.95 -0.60; In 25: 2.15 2.15 2.56", "about_this_form": ["In r²SCAN this form's highest filled level lies 0.3 to 0.7 eV under the conduction edge. "], "atoms": [{"line": "O 1s of atom 126", "is": "the most changed O within 4 Å", "neighbours_(and_how_many_O_each_metal_has)": "Ga at 1.92 Å (6 O), Ga at 1.97 Å (5 O), In at 2.06 Å (5 O)", "from_the_defect_Å": 2.52, "in_the_perfect_film": "Ga at 1.90 Å (6 O), Ga at 1.93 Å (5 O), In at 2.06 Å (6 O)", "moved_from_there_Å": 0.31, "initial-state_shift_in_r²SCAN_eV": -0.31, "of_which_the_change_from_the_perfect_film_eV": 0.44, "shift_with_the_hole_eV": {"r²SCAN": -0.32, "LAK": -0.37, "HSE06": -0.38}}, {"line": "Ga 2p of atom 67", "is": "a metal with a share of the trapped electrons", "neighbours": "O at 1.90, 1.97 and 1.97 Å; nearest metal In at 3.06 Å", "from_the_defect_Å": 1.5, "in_the_perfect_film": "O at 1.81, 1.87, 1.87 and 1.88 Å; nearest metal In at 3.04 Å", "moved_from_there_Å": 0.35, "s_electrons_gained_in_r²SCAN": 0.1, "initial-state_shift_in_r²SCAN_eV": 0.37, "of_which_the_change_from_the_perfect_film_eV": 0.27, "shift_with_the_hole_eV": {"r²SCAN": -0.37, "LAK": -0.38, "HSE06": -0.4}}, {"line": "In 3d of atom 36", "is": "a metal with a share of the trapped electrons", "neighbours": "O at 2.17, 2.21, 2.23, 2.34 and 2.37 Å; nearest metal Ga at 3.08 Å", "from_the_defect_Å": 1.86, "in_the_perfect_film": "O at 2.10, 2.14, 2.15, 2.17, 2.28 and 2.29 Å; nearest metal Ga at 3.06 Å", "moved_from_there_Å": 0.24, "s_electrons_gained_in_r²SCAN": 0.06, "initial-state_shift_in_r²SCAN_eV": 0.17, "of_which_the_change_from_the_perfect_film_eV": 0.54, "shift_with_the_hole_eV": {"r²SCAN": -0.47, "LAK": -0.46, "HSE06": -0.55}}], "other_atoms_within_4_Å": {"columns": "the atom (and its neighbours), its distance from the defect in Å, its initial-state shift in r²SCAN, and the change in that from the perfect film, in eV", "rows": ["In 26 (5 O, was 6 O) 2.39 -0.21 0.36", "O 143 (In3Ga) 2.57 0.16 0.08", "O 125 (In2Ga) 2.79 0.26 0.17", "O 177 (In3) 2.85 0.03 0.06", "O 102 (InGa2, was In2Ga2) 2.89 0.33 -0.08", "O 85 (In2Ga) 3.08 -0.48 0.03", "O 153 (In2Ga2) 3.15 0.09 -0.16", "In 43 (5 O) 3.17 0.28 0.02", "O 135 (In3Ga) 3.17 0.07 0.01", "O 86 (In3Ga) 3.21 0.13 0.01", "O 138 (In3Ga) 3.25 0.20 -0.14", "Ga 65 (5 O) 3.32 0.13 -0.13", "O 131 (In2Ga2) 3.37 0.12 0.06", "In 17 (6 O) 3.40 0.32 0.02", "O 171 (In3) 3.56 -0.48 -0.03", "Ga 59 (6 O) 3.60 -0.15 0.17", "O 114 (In4) 3.60 -0.58 0.00", "In 39 (6 O) 3.89 0.26 -0.13", "Ga 56 (5 O) 3.91 -0.20 0.14", "In 7 (5 O) 3.98 -0.07 -0.01", "In 25 (5 O, was 6 O) 3.98 -0.10 0.03"]}, "initial-state_shifts_in_r²SCAN_of_the_cell's_107_O": {"mean_change_from_the_perfect_film_of_the_13_within_4_Å_eV": 0.03, "greatest_eV": {"here": 0.77, "at_the_same_sites_in_the_perfect_film": 0.73}, "number_over_+0.8_eV": {"here": 0, "at_the_same_sites_in_the_perfect_film": 0}}, "mean_seconds_for_one_hole_on_16_vCPUs,_with_the_last_two_starting_from_r²SCAN's_orbitals": {"the start in PBEsol": 281, "r²SCAN": 464, "LAK": 672, "HSE06": 2864}, "run_times": ["r²SCAN ground state, with core levels and field gradients, in VASP, 2 runs (179 to 180 atoms): 824 to 943 s each on 16 vCPUs (AMD EPYC).", "single points with a core hole in r²SCAN, then LAK, then HSE06, in VASP, 3 runs (179 atoms): 3,489 to 5,540 s each on 16 vCPUs (AMD EPYC, Intel Xeon).", "LAK ground state, with core levels and field gradients, in VASP (179 atoms): 1,037 s on 16 vCPUs (Intel Xeon).", "HSE06 ground state, with core levels and field gradients, in VASP (179 atoms): 3,066 s on 16 vCPUs (AMD EPYC)."]}